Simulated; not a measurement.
{"formula": "Ba3BiSb2O9", "space_group": "P-3m1", "property": "plasma frequency and Fermi velocity", "method": {"name": "r²SCAN", "program": "The DFT code and BoltzTraP2 26.3.1", "known_error": "In our tests on 28 metals, its plasma frequencies missed the measured ones by 13% in the median and were mostly too high, most of all in the magnets Fe and FeSn, at 1.7 and 2.6 times the measured."}, "notes": ["BoltzTraP2 interpolated the bands from 101 irreducible k-points. The sums over the Fermi surface are at 300 K, without spin–orbit coupling. The plasma frequency is Drude's, unscreened. All electrons are taken to have one mean free path λ, which isn't calculated. Correlations that make electrons heavier are left out."], "caution": "The crystal's structure or ground state is in some doubt; see the notes after the results.", "structure": {"cell": {"a": 6.041, "c": 7.416}, "sites": [["Ba", "1a", 0, 0, 0], ["Ba", "2d", "1/3", "2/3", 0.3259], ["Bi", "1b", 0, 0, 0.5], ["Sb", "2d", "1/3", "2/3", 0.8378], ["O", "3e", 0.5, 0, 0], ["O", "6i", 0.1762, 0.8238, 0.6846]], "relaxed_in": "r²SCAN", "starting_structure": "a calculated one from the Alexandria database"}, "values": {"plasma_frequency_eV": 2.1, "rms_fermi_velocity_1e5_m_per_s": 3.51, "resistivity_times_mean_free_path_1e-16_ohm_m2": 44.6, "lowest_plasma_frequency_eV": 1.44, "highest_plasma_frequency_eV": 2.37, "resistivity_times_mean_free_path_along_best_axis_1e-16_ohm_m2": 37.5, "resistivity_times_mean_free_path_along_worst_axis_1e-16_ohm_m2": 71.2}, "ground_state": {"method": "r²SCAN", "program": "dft", "energy_above_hull_meV_per_atom": 66, "magnetic_order": "none"}, "notes_on_the_results": {"notes": ["The plasma frequency is 2.37 eV in the ab plane and 1.44 along c, with a root mean square of 2.10. On their own k-mesh, these sums have 0.21 states per eV and atom at the Fermi level.", "The resistivity times λ is 37.5 × 10⁻¹⁶ Ω m² in the ab plane and 71.2 along c, with a harmonic mean of 44.6.", "The remaining notes are on the crystal's structure and ground state.", "The ground state's Fermi level lies about 1.7 eV above a gap of about 0.4 eV, with 1 electron between them for every 15 atoms.", "By the formula's charges, its Sb has a partly filled s shell, so in the real crystal those ions may split into two valences and open a gap. In our tests BaBiO₃, SrBiO₃ and BiO₂ were metals with one Bi site, but had gaps in lower forms with two."]}, "run_times": {"this_property": ["r²SCAN single point with band energies, 3 runs (15 atoms, 243 k-points): from 8 s (bands at 55 k-points) to 15 s (bands at 320 k-points) on 16 vCPUs (Intel Xeon), summing to 32 s.", "BoltzTraP2, band interpolation and Boltzmann transport, 2 runs (15 atoms, 1 band): 3 s (55 irreducible k-points) and 3 s (101 irreducible k-points) on 4 vCPUs (Intel Xeon).", "Together these used 8.9 vCPU-minutes."]}}